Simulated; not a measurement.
{"formula": "CeNp3S4", "space_group": "Cmmm", "property": "relaxed structure and formation energy", "method": {"name": "r²SCAN", "program": "dft", "known_error": "On compounds of Pa to Cm in our tests, with or without rVV10, it missed over 50 measured formation enthalpies by 0.07 to 0.08 eV per atom and 147 volumes by 2.2% on average."}, "notes": ["A learned potential took the relaxation's first steps, and DFT finished it. No distortion of lower symmetry was looked for, except any that an order of spins or orbitals brings, so the crystal may be unstable against one.", "The values with spin–orbit coupling rest on a further run, with no atom moved and the spins started along c. All the others leave it out. With Pa to Cm we haven't tested the coupling's effect on the formation energy against measurement, and it can differ much between functionals and between programs.", "The hull is built from a list of measured and predicted phases of these elements, in the same method. Most of those were relaxed by a learned potential and then loosely by DFT, which in a few left the potential's cell as it was.", "In our tests the cohesive energies of Th to Cm missed by up to 1 eV per atom.", "The states at the Fermi level are averaged over about 0.1 eV.", "A label such as Np1 counts that element's sites, in the structure's order.", "The formation energy is relative to fcc Ce, α-Np and orthorhombic S₈.", "Our list of phases has no other structure of this formula, so none was compared.", "r²SCAN leaves the 4f electron of trivalent Ce at the Fermi level, which can make an insulator a metal. A partly filled 4f shell has several states in r²SCAN, and a calculation can end in one that is up to 0.1 eV per atom above the lowest.", "A partly filled 5f shell has several states in r²SCAN, and a calculation can end in one that is up to 0.1 eV per atom above the lowest, with another gap and another ranking of the magnetic orders. In our tests, r²SCAN's volumes for metals with moments on uranium, plutonium or americium ran from 6% too small to 15% too large.", "The moments on neptunium are the spins alone, without the orbital moment, which opposes the spin and is usually as large or larger. The real moments on neptunium, and their order, may be quite different, and in many such metals they vanish.", "Neptunium has no stable isotope, so this crystal is radioactive.", "DFT can miss strong correlation in the 5f bands of neptunium, so the real states at the Fermi level may be quite different.", "r²SCAN can give a metal moments that are too large, or that the real one lacks, and can choose the wrong order.", "The moment on Ce is the spin alone, without the orbital moment, which opposes the spin and is usually larger."], "caution": "Some of these results are doubtful; see the notes after them.", "values": {"formation_energy_eV_per_atom": -2.136, "energy_above_hull_meV_per_atom": 2, "cohesive_energy_eV_per_atom": 5.74, "band_gap_eV": 0.0, "states_at_fermi_level_per_eV_per_atom": 0.58, "unenhanced_sommerfeld_coefficient_mJ_per_K2_per_mol_of_atoms": 1.36, "density_g_per_cm3": 8.86, "volume_Å3_per_atom": 22.95, "magnetic_order": "antiferromagnetic", "kind_of_order_is_decided_in_this_method": false, "net_moment_μB_per_formula_unit": 0.0, "formation_energy_with_spin_orbit_eV_per_atom": -2.066, "band_gap_with_spin_orbit_eV": 0.0, "states_at_fermi_level_with_spin_orbit_per_eV_per_atom": 0.6, "dimensions_of_bonding": 3, "is_polar": false, "nearest_neighbours_Å": {"Np–S": 2.81, "Ce–S": 2.87}, "neighbours": {"Ce": "6 S at 2.87 Å [CeS₆ octahedron]", "Np1": "6 S (2 at 2.81 and 4 at 2.82 Å) [NpS₆ octahedron]", "Np2": "6 S at 2.84 Å [NpS₆ octahedron]", "S1": "4 Np (2 at 2.82 and 2 at 2.84 Å) and 2 Ce at 2.87 Å", "S2": "5 Np (1 at 2.81 and 4 at 2.84 Å) and 1 Ce at 2.87 Å"}, "lowest_mixture_of_other_formulas": [{"formula": "NpS", "space_group": "Fm-3m", "share_of_atoms": 0.75, "formation_energy_eV_per_atom": -2.067, "structure_is_from": "the Materials Project"}, {"formula": "CeS", "space_group": "Fm-3m", "share_of_atoms": 0.25, "formation_energy_eV_per_atom": -2.349, "structure_is_from": "the Materials Project"}], "energy_above_that_mixture_meV_per_atom": 2}, "structure": {"cell": {"a": 8.01, "b": 11.36, "c": 4.034}, "sites": [["Ce", "2a", 0, 0, 0], ["Np", "2b", 0.5, 0, 0], ["Np", "4f", 0.25, 0.25, 0.5], ["S", "4h", 0.2549, 0, 0.5], ["S", "4i", 0, 0.2526, 0]], "relaxed_in": "r²SCAN", "before_relaxation": {"source": "a calculated one from the Alexandria database", "left_out_as_compressed": true, "compared_with": "the relaxed cell, which is over 3% larger"}}, "notes_on_the_results": {"notes": ["Through its 6 S, Ce shares edges with 2 Ce and 10 Np, and corners with 6 Np. Through its 6 S, Np1 shares edges with 2 Ce and 10 Np, and corners with 6 Ce. Through its 6 S, Np2 shares edges with 4 Ce and 8 Np, and corners with 6 Np (Np–S–Np 178 to 179°).", "The relaxed crystal is itself among the listed phases, one from Alexandria.", "The magnetic order is undecided, since the lowest states are too close to rank with confidence.", "In its magnetic order, a distortion strains the crystal by up to 0.4%, which is averaged out in the structure that is given."]}, "run_times": {"relaxation_and_ground_state": ["The learned potential PET-OMat, first guess at the structure, which DFT may not use (8 atoms): 9 s on 4 vCPUs (AMD EPYC).", "r²SCAN single point, 7 runs (8 atoms, spin-polarised): from 58 s (54 k-points) to 8.4 min (250 k-points, light settings) on 4 vCPUs (Intel Xeon), summing to 28 min.", "r²SCAN single point, 20 runs (spin-polarised): from 24 s (8 atoms, 250 k-points, light settings) to 12 min (16 atoms, 216 k-points) on 16 vCPUs, summing to 69 min.", "r²SCAN relaxation, 7 runs (spin-polarised): from 2.1 min (8 atoms, 240 k-points, 8 steps) to 16 min (8 atoms, 432 k-points, 4 steps) on 16 vCPUs (Intel Xeon), summing to 58 min.", "r²SCAN relaxation, 2 runs (16 atoms, spin-polarised, 4 steps): 11 min (216 k-points) and 14 min (6×6×6 k-mesh) on 32 vCPUs (Intel Xeon).", "r²SCAN relaxation, with its SCF unconverged, 3 runs (spin-polarised): from 1.7 min (8 atoms, 224 k-points) to 4.2 min (8 atoms, 432 k-points) on 16 vCPUs (Intel Xeon), summing to 9.7 min.", "r²SCAN single point with band energies, 3 runs (16 atoms, 6×6×6 k-mesh, bands at 150 k-points, spin-polarised): 4.0 to 20 min each on 16 vCPUs (Intel Xeon), summing to 29 min.", "r²SCAN single point with density of states (16 atoms, 60 k-points, 480-point k-mesh for the density of states, spin-polarised): 3.8 min on 16 vCPUs (Intel Xeon).", "r²SCAN+SOC single point with density of states, with its SCF unconverged (16 atoms, 60 k-points, 480-point k-mesh for the density of states): 14 min on 16 vCPUs (Intel Xeon).", "r²SCAN+SOC single point with density of states (16 atoms, 60 k-points, 480-point k-mesh for the density of states): 26 min on 32 vCPUs (Intel Xeon).", "Together these used 78 vCPU-hours."]}}